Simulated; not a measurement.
{"formula": "Ag6TcBr12", "space_group": "R-3", "property": "band gap", "method": {"name": "HSE06, without phonons or spin–orbit coupling", "program": "dft", "known_error": "In our one test on a magnet of a 4d or 5d metal HSE06's gap was about 2 eV wider than the measured one, and in 44 magnetic insulators of 3d metals it missed by 0.7 eV on average."}, "notes": ["Whether the gap is direct is judged in the zone of the magnetic cell, which is twice as large as the crystal's primitive cell and folds its bands.", "The remaining notes are on the crystal's structure and ground state.", "Without a U, r²SCAN+rVV10 can turn an insulating oxide or halide with moments into a metal.", "r²SCAN+rVV10 can give a metal moments that are too large, or that the real one lacks, and can choose the wrong order."], "caution": "The crystal's structure or ground state is in some doubt; see the notes after the results.", "values": {"band_gap_eV": 0.15, "gap_type": "indirect, but nearly direct", "least_direct_gap_eV": 0.16}, "structure": {"cell": {"a": 11.862, "c": 12.451}, "sites": [["Ag", "18f", 0.0222, 0.2607, 0.6293], ["Tc", "3a", 0, 0, 0], ["Br", "18f", 0.0113, 0.1994, 0.3808], ["Br", "18f", 0.0184, 0.1793, 0.8816]], "relaxed_in": "r²SCAN+rVV10", "starting_structure": "a calculated one from the Alexandria database"}, "ground_state": {"method": "r²SCAN+rVV10", "program": "dft", "energy_above_hull_meV_per_atom": 26, "band_gap_eV": 0.0, "magnetic_order": "antiferromagnetic"}, "notes_on_the_results": {"notes": ["The remaining notes are on the crystal's structure and ground state.", "The crystal's relaxation moved far from the starting structure.", "The crystal's strongest bonds, judged by their lengths, formed layers before its relaxation, and now form a three-dimensional network.", "The ground state's Fermi level lies about 0.2 eV below a gap of about 0.8 eV, with 4 holes between them for every 38 atoms."]}, "run_times": {"this_property": ["HSE06 single point, 2 runs (38 atoms, 2×2×2 k-mesh, spin-polarised): 39 to 65 s each on 32 vCPUs (Intel Xeon).", "PBEsol+U single point, 6 runs (38 atoms, 4 k-points, spin-polarised): 10 to 56 s each on 4 vCPUs, summing to 2.8 min.", "PBEsol+U search for the lowest filling of the orbitals (38 atoms, 4 k-points, spin-polarised, light settings): 30 s on 4 vCPUs (Intel Xeon).", "HSE06 single point with band energies, 2 runs (38 atoms, 2×2×2 k-mesh, bands at 3 k-points, spin-polarised): 1.7 to 2.5 min each on 32 vCPUs (Intel Xeon).", "Together these used 3.4 vCPU-hours."]}}